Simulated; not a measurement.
{"material": "amorphous In₉₁W₉ oxide", "nominal_atomic_percent": {"In": 34.54, "O": 62.05, "W": 3.42}, "how_its_cells_were_made": "The learned potential PET-MAD-S 1.6 cooled 6 melts of about 98 atoms (starting temperature 3000 to 3800 K) at 66 to 84 K/ps, with its pressure corrected to DFT's, to 45% of their starting temperature, and then to 300 K in a few ps. VASP, in r²SCAN+rVV10 without spin, then relaxed each glass's atoms and volume at 0 K. Springs kept the hot anions from pairing. So fast a quench leaves more disorder than a real glass has, and the composition may really crystallise or unmix.", "cell": "Number 6 of 6. One cell's values scatter about the glass's.", "atoms_in_the_cell": {"In": 34, "O": 60, "W": 3}, "structure": {"method": "A learned potential's quench, last relaxed in r²SCAN+rVV10 by our DFT code.", "cubic_cell_side_angstrom": 10.825, "positions_angstrom": {"In": [[1.58, 10.28, 3.16], [1.35, 6.78, 2.71], [6.73, 2.26, 2.35], [7.3, 5.52, 1.87], [10.52, 3.24, 7.49], [4.2, 2.6, 7.29], [9.54, 6.15, 4.93], [4.33, 8.24, 1.77], [4.54, 0.7, 4.7], [6.61, 7.02, 4.81], [4.85, 6.14, 7.86], [9.42, 8.06, 2.04], [1.58, 2.33, 9.65], [6.51, 7.39, 10.27], [10.14, 0.27, 0.61], [10.0, 9.38, 5.31], [7.13, 9.84, 4.25], [8.62, 2.93, 10.48], [3.44, 7.85, 4.94], [4.17, 5.09, 2.55], [1.8, 8.42, 9.91], [1.71, 10.65, 6.91], [3.55, 2.08, 1.77], [5.5, 3.26, 10.21], [4.04, 10.73, 10.2], [7.48, 4.4, 7.79], [7.06, 1.08, 7.25], [9.92, 6.05, 10.22], [2.13, 3.75, 4.89], [9.44, 2.09, 4.71], [6.33, 3.84, 4.96], [6.96, 10.5, 0.99], [2.78, 5.05, 10.44], [4.79, 9.46, 7.38]], "O": [[7.84, 9.26, 2.39], [7.06, 2.57, 8.97], [8.63, 9.76, 10.55], [8.24, 10.42, 8.05], [8.61, 2.62, 6.77], [5.44, 4.35, 6.9], [4.09, 3.94, 0.81], [2.86, 9.72, 8.55], [1.12, 1.63, 7.77], [5.54, 6.56, 1.2], [10.37, 1.86, 10.16], [8.24, 8.23, 5.37], [7.76, 5.39, 5.89], [3.09, 2.03, 5.66], [10.7, 9.9, 2.13], [6.1, 10.32, 6.01], [10.65, 9.42, 7.34], [2.0, 7.42, 6.57], [3.4, 9.89, 5.78], [8.83, 7.67, 8.77], [0.16, 3.25, 5.43], [2.56, 8.43, 3.16], [4.9, 3.03, 3.27], [8.25, 1.32, 1.09], [10.72, 7.72, 4.06], [3.62, 3.28, 9.16], [0.1, 5.02, 3.28], [0.14, 7.12, 0.97], [9.2, 4.45, 9.01], [8.73, 0.21, 4.97], [0.63, 6.94, 9.02], [2.95, 9.22, 0.54], [10.49, 2.13, 2.57], [6.09, 0.44, 3.13], [1.05, 4.37, 8.77], [6.2, 5.34, 9.32], [0.76, 10.69, 5.02], [4.96, 0.68, 8.3], [5.3, 8.38, 3.7], [8.39, 6.53, 3.24], [9.67, 4.36, 1.01], [5.56, 9.27, 0.23], [5.56, 8.01, 8.6], [2.07, 3.37, 2.82], [4.99, 7.29, 6.16], [2.49, 1.13, 0.2], [10.71, 5.67, 6.64], [2.59, 4.78, 6.72], [5.82, 2.05, 5.87], [7.95, 3.21, 3.76], [2.86, 6.33, 1.3], [5.93, 5.42, 3.65], [7.0, 3.76, 0.86], [3.04, 6.38, 8.89], [0.16, 9.76, 9.84], [3.28, 0.49, 3.04], [1.3, 3.8, 0.5], [2.83, 5.77, 4.09], [5.34, 1.36, 0.54], [8.24, 6.82, 0.44]], "W": [[0.28, 3.71, 2.04], [1.46, 6.0, 7.51], [9.42, 9.34, 8.82]]}}, "density": {"method": "The volume that VASP's r²SCAN+rVV10 gave after the learned potential's quench.", "known_error": "It was 4% from the measured density (root mean square) in 45 oxide glasses and dense films.", "g_per_cm3": 7.09}, "thermal_conductivity": {"method": "Calculated by the harmonic theory of Allen and Feldman, in r²SCAN+rVV10 without spin, by our plane-wave PAW DFT code. That relaxed the cell's atoms again at its volume, to 0.003 eV/Å, and found its force constants by perturbation theory, at 500 eV and Γ. They were interpolated to 4×4×4 wavevectors, with the long-ranged forces of the Born charges. A mode's diffusivity sums its couplings to the others by the heat flux, and we gave that sum's delta function a Gaussian's standard deviation of 1 meV, which is four spacings of the lower half of the modes. The modes have Bose–Einstein statistics, and the structure is frozen at every temperature. Anharmonicity, the long free paths of sound waves, any electrons' heat and a film's interfaces are left out.", "known_error": "It usually reads low, and it failed its check on films. For about 55 bulk oxide glasses at room temperature, it gave a median 0.8 of the measured value, and 0.65 to 1.1 for eight in ten. About a quarter of those were measured as diffusivities, which we multiplied by our own heat capacities. For 19 oxide and nitride films the median was 0.8 too, but that range was 0.5 to 1.6, and it predicted the changes between one laboratory's films no better than assuming none. In–Zn and In–Ga–Zn oxides read 0.45 to 0.75, and no oxide of Hf or Zr could be checked. Other temperatures are nearly unchecked, and the cold values can be much lower still, as Si₃N₄'s was at 100 K.", "at_300_k_w_per_m_k": 0.79, "along_x_y_and_z_at_300_k_w_per_m_k": [0.826, 0.707, 0.837], "by_temperature_w_per_m_k": {"100 K": 0.451, "150 K": 0.591, "200 K": 0.684, "250 K": 0.747, "300 K": 0.79, "400 K": 0.841, "500 K": 0.868, "600 K": 0.884}}, "dielectric_response": {"method": "Perturbation theory in r²SCAN+rVV10 by our DFT code, on a shifted 2×2×2 mesh, with the ions' part from the harmonic modes at Γ. One soft mode can dominate that part in a cell.", "known_error": "These weren't themselves checked against measurements. In 356 oxide cells both constants were a median 2% above those of a method in VASP, whose static constant erred by about 25% against measured oxides. That one was 1.6 to 1.8 times too high for five of nine films with much La or Zr, and only 0.4 to 0.6 of the four highest measured constants, those of Nb₂O₅, SrTa₂O₆, LaLuO₃ and a bismuth borate.", "electronic_dielectric_constant": 4.56, "static_dielectric_constant": 21.3, "mean_born_charges_e": {"In": 3.36, "O": -2.19, "W": 5.82}}, "run_times": ["r²SCAN+rVV10 relaxation, perturbation theory with a field and Allen–Feldman sums in our DFT code (97 atoms): 635 s on 16 vCPUs (AMD EPYC)."]}